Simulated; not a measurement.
{"formula": "Co2CrGa", "space_group": "Fm-3m", "property": "vacancy", "of": {"defect": "Ga vacancy", "charge": 0}, "method": {"name": "r²SCAN supercell, relaxed in a fixed cell", "program": "dft", "known_error": "In 25 pure metals the vacancy's energy was 0.3 eV from the measured one on average and up to 1.1 eV off; no alloy or metallic compound was checked, and of magnetic compounds only two oxides, whose O vacancies were 0.3 and 0.9 eV too high."}, "notes": ["It is in a ferromagnetic supercell of 64 atoms that repeats every 9.8 Å.", "In the compound the chemical potential of Ga is at most its element's, and wherever it is lower, the vacancy costs less by as much.", "The remaining notes are on the crystal's structure and ground state.", "r²SCAN puts the magnetic metals Cr, Fe and Co too low in energy beside many of their compounds, so one that has been made can seem unstable, most of all where that element is among its competing phases.", "r²SCAN can give a metal moments that are too large, or that the real one lacks, and can choose the wrong order."], "caution": "The crystal's structure or ground state is in some doubt; see the notes after the results.", "values": {"formation_energy_with_its_atom_put_in_its_element_eV": 4.2, "the_same_with_no_atom_moved_eV": 4.52, "element_as": "α-Ga (space group Cmce)", "change_of_net_moment_muB": -3.0}, "structure": {"cell": {"a": 5.674}, "sites": [["Co", "8c", 0.25, 0.25, 0.25], ["Cr", "4a", 0, 0, 0], ["Ga", "4b", 0.5, 0.5, 0.5]], "relaxed_in": "r²SCAN", "starting_structure": "a measured one from the Crystallography Open Database"}, "ground_state": {"method": "r²SCAN", "program": "dft", "energy_above_hull_meV_per_atom": 35, "magnetic_order": "ferromagnetic"}, "notes_on_the_results": {"notes": ["Relaxing moves the nearest atoms: 8 Co by 0.13 Å inwards; 6 Cr by 0.01 Å inwards.", "A learned potential (PET-OMat) gave DFT its first guess, and found no other low minimum by pushing the atoms around this vacancy.", "The remaining notes are on the crystal's structure and ground state.", "Its volume ends 7% smaller than in the measured structure from which it began, which is beyond the usual error."]}, "run_times": {"this_property": ["The learned potential PET-OMat, relaxations of a supercell with a vacancy (63 atoms, 1 defect position): 21 s on 16 vCPUs (Intel Xeon).", "r²SCAN relaxation in a fixed cell, 2 runs (3×3×3 k-mesh, spin-polarised, 4 steps): 56 s (63 atoms) and 63 s (64 atoms) on 16 vCPUs (Intel Xeon).", "r²SCAN single point, 2 runs (4 atoms, spin-polarised): 6 s (432 k-points) and 15 s (3,456 k-points) on 4 vCPUs (Intel Xeon).", "r²SCAN single point, 2 runs (63 atoms, spin-polarised): 15 s (3×3×3 k-mesh) and 68 s (6×6×6 k-mesh) on 16 vCPUs (AMD EPYC).", "Together these used 61 vCPU-minutes.", "Its runs, timed or not, include those on the perfect crystal, but not any shared ones behind its element's energy."]}}